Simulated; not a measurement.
{"formula": "YBi2O4Se", "space_group": "P4/mmm", "property": "magnetic ground state among collinear orders", "method": {"name": "r²SCAN", "program": "dft", "known_error": "On oxides and halides that come out as metals without a U in our tests, it told rightly whether a magnet has a net moment or is an antiferromagnet in 25 of 44, and gave moments to 32 of 38 that have no magnetic order. Its competing phases and elements may have used any of our builds. Put on one zero, their energies agreed within 0.13 meV per atom in nine of ten, but about one magnetic run in fifty ended in another state."}, "notes": ["The moments are spins alone, and a site's is that within a sphere whose radius is about 0.4 of its atom's shortest bond.", "The values with spin–orbit coupling rest on a further run, with no atom moved and the spins started along c. All the others leave it out.", "Without a U, r²SCAN can turn an insulating oxide or halide with moments into a metal.", "r²SCAN can give a metal moments that are too large, or that the real one lacks, and can choose the wrong order."], "caution": "Some of these results are doubtful; see the notes after them.", "values": {"magnetic_order": "antiferromagnetic", "kind_of_order_is_decided_in_this_method": false, "net_moment_μB_per_formula_unit": 0.0, "site_moments_μB": {"O": [0.03, -0.03], "Se": [0.68, -0.68]}, "with_spin_orbit": {"sizes_of_spin_moments_μB": {"Se": 0.69}}, "without_it_on_the_same_k_points": {"sizes_of_spin_moments_μB": {"Se": 0.69}}, "list_of_orders": [{"order": "the ground state's order (spins opposed in none of the Se–Se pairs at 3.84 Å and all at 9.27 Å)", "energy_meV_per_magnetic_atom": -1.5}, {"order": "spins opposed in none of the Se–Se pairs at 3.84 Å and half at 9.27 Å", "energy_meV_per_magnetic_atom": -0.7}, {"order": "parallel spins", "energy_meV_per_magnetic_atom": 0}, {"order": "spins opposed in 1/4 of the Se–Se pairs at 3.84 Å and all at 9.27 Å (0.5 μB on Se)", "energy_meV_per_magnetic_atom": 7.0}, {"order": "spins opposed in all of the Se–Se pairs at 3.84 Å and all at 9.27 Å (0.4 μB on Se)", "energy_meV_per_magnetic_atom": 23}]}, "structure": {"cell": {"a": 3.843, "c": 9.245}, "sites": [["Y", "1a", 0, 0, 0], ["Bi", "2h", 0.5, 0.5, 0.2715], ["O", "4i", 0, 0.5, 0.1493], ["Se", "1b", 0, 0, 0.5]], "relaxed_in": "r²SCAN", "starting_structure": "a calculated one from the Alexandria database"}, "ground_state": {"method": "r²SCAN", "program": "dft", "energy_above_hull_meV_per_atom": 45}, "notes_on_the_results": {"notes": ["By their coarse meshes of k-points, the list's energies can be several meV off.", "The magnetic order is undecided, since the lowest states are too close to rank with confidence. One of them has a net moment of 1.0 μB per formula unit, and the values are for another. Spins are parallel out to 8.59 Å, and opposed in all of the Se–Se pairs at 9.24 Å and in all at 10.01 Å. The spins form alternating (001) layers, 9.2 Å apart.", "This is the lowest state found from nine collinear starts. The list's distances and energies, per Se, are from rougher runs with fewer k-points, on the structure relaxed from parallel spins. With the two compared states relaxed and with the full k-points, this state lies 0.8 meV per Se below parallel spins. The list leaves out further states, from +26 up."]}}